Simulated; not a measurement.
{"formula": "Sr7H12At2", "space_group": "P-6", "property": "effective masses", "method": {"name": "r²SCAN without spin–orbit coupling or phonons, as the bare bands' conductivity masses, averaged over each edge's carriers at 300 K", "program": "The DFT code and BoltzTraP2 26.3.1", "known_error": "Without spin–orbit coupling, masses in compounds of Tl, Pb, Bi, Po or At can be far off, and in our tests on two lead chalcogenides were about four times the measured ones or more."}, "notes": ["A carrier's mass is the harmonic mean over directions.", "The distance to the next band is the least at one k-point, among the states within 0.1 eV of the edge.", "Spin–orbit coupling on its heavy atoms can change the masses markedly.", "The remaining notes are on the crystal's structure and ground state.", "Nearly all the compounds of At from which the hull is built are copies of like elements' compounds, so a missing competing phase is likelier than usual.", "Spin–orbit coupling, left out unless a result names it, is strong in At. In our r²SCAN tests it raised four astatides' formation energies by 0.2 eV per At atom, lowered KAtF₄'s by as much, and narrowed the astatides' gaps by up to 0.9 eV.", "The gap in r²SCAN is typically 20 to 30% too narrow, by our tests.", "With spin–orbit coupling a gap in r²SCAN is usually too narrow, so it needn't be nearer the real one than the gap without."], "caution": "Some of these results are doubtful; see the notes after them.", "values": {"electron_mass_mₑ": 2.2, "electron_masses_by_direction_mₑ": {"in the ab plane": 2.4, "along c": 1.8}, "electron_density_of_states_mass_mₑ": 2.8, "effective_density_of_conduction_states_at_300_K_per_cm3": 1.2e+20, "conduction_bottom_at": "H", "distance_to_the_next_conduction_band_eV": 0.14, "hole_mass_mₑ": 2.1, "hole_masses_by_direction_mₑ": {"in the ab plane": 5.8, "along c": 0.9}, "hole_density_of_states_mass_mₑ": 3.6, "effective_density_of_valence_states_at_300_K_per_cm3": 1.7e+20, "valence_top_at": "M", "distance_to_the_next_valence_band_eV": 0.0}, "structure": {"cell": {"a": 10.293, "c": 4.139}, "sites": [["Sr", "1a", 0, 0, 0], ["Sr", "3j", 0.3978, 0.0823, 0], ["Sr", "3k", 0.0923, 0.7148, 0.5], ["H", "3j", 0.1248, 0.2696, 0], ["H", "3j", 0.4197, 0.3566, 0], ["H", "3k", 0.0507, 0.4388, 0.5], ["H", "3k", 0.2078, 0.1003, 0.5], ["At", "1c", "1/3", "2/3", 0], ["At", "1f", "2/3", "1/3", 0.5]], "relaxed_in": "r²SCAN", "starting_structure": "a guess, made by putting other elements into another crystal's structure, with its cell estimated from like compounds, by learned potentials and a fit to DFT's volumes"}, "ground_state": {"method": "r²SCAN", "program": "dft", "energy_above_hull_meV_per_atom": 30, "magnetic_order": "none"}, "notes_on_the_results": {"notes": ["With spin–orbit coupling the valence top is at K, so the holes' masses may differ from these."]}, "run_times": {"this_property": ["r²SCAN single point with band energies, 5 runs (21 atoms, 54 k-points): from 17 s (bands at 140 k-points) to 43 s (bands at 320 k-points) on 16 vCPUs, summing to 2.4 min.", "BoltzTraP2, band interpolation and Boltzmann transport (21 atoms, 7 bands, 364 irreducible k-points): 8 s on 4 vCPUs (AMD EPYC).", "Together these used 39 vCPU-minutes."]}}